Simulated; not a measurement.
{"material": "amorphous SiO₂/largely crystalline HfO₂ with an oxide layer of 75% Tc and 25% Te", "family": "dipole layers between amorphous silica and largely crystalline hafnia", "design": {"dopant": "Te", "codopant": "Tc", "share": 75}, "added_cations_1e14_per_cm2": {"Tc": 5.44, "Te": 1.81}, "method": "Learned potentials made this structure. NEP89 quenched the two films, and PET-MAD relaxed them, and then, with every mass set to 25 u, melted the middle of the stack at 5000 K, held it at 3200 K for 4.5 ps, cooled it to 1400 K in 9 ps and then to 100 K, and relaxed it. r²SCAN at 500 eV (PAW, Γ point, dipole correction) then relaxed it for up to 12 steps, towards 0.12 eV/Å. Atoms tagged 0 stayed where the potentials put them, and those tagged 2 moved as one body. The undoped stacks' and crystalline oxides' values were calculated beforehand in the DFT code, with the same PAW files. A threshold shift is the vacuum step of a blank, which is the same stack with a layer of HfO₂, less this stack's. In trials with Tc alone, no chain of bonds joined the silica to the hafnia in 8 of 11 cells. The shift of such a cell is that of two separate faces with the oxide between them, and not of a bonded gate stack.", "check_against_measurements": "This method missed its check: for six elements, differences between mean shifts were 0.32 V off, where 0.25 was allowed and predicting no change gives 0.44. That supports a large change's direction, and not its size. The other quantities are unchecked. No measured shift was compared for Tc. No measured shift was compared for Te.", "limits": "There is no silicon channel, gate metal or fixed charge, and the layer was put at the interface by hand. The potentials have no explicit long-range electrostatics. PET-MAD's energies favour large dipoles more than r²SCAN's do, so it probably exaggerates differences between layers. The slab's free faces can set its gap. The melt's height is fixed by an assumed volume for each oxide, which the added thickness mostly repeats.", "note": "This is one small glass. Its step scatters from glass to glass by 0.6 to 1.2 V, depending on the layer, so only the mean of many is a prediction. A state's shares are as the DFT code divides it among the atoms, and another division would give other shares.", "zero_of_the_shifts": "The blank only adds HfO₂ to HfO₂, which should shift nothing, yet its vacuum step lies 0.26 ± 0.05 V from that of the stack with no layer, for an unknown cause. So the zero of these shifts is unsure by about that much, and those from the blank were mostly more negative than the measured ones.", "r2SCAN": {"vacuum_step_hafnia_less_silica_eV": -0.203, "slab_gap_eV": 0.443, "highest_filled_state_shares": {"O": 0.95, "Si": 0.0, "Hf": 0.05, "Tc": 0.0, "Te": 0.0}, "lowest_empty_state_shares": {"O": 0.49, "Si": 0.0, "Hf": 0.01, "Tc": 0.45, "Te": 0.04}, "threshold_shift_V": -1.626, "largest_force_left_eV_per_angstrom": 0.248, "dopants": {"Tc": {"effective_coordination_number": 3.95, "oxygen_bond_angstrom": 1.713, "share_of_its_oxygens_on_Si": 0.0, "share_of_its_oxygens_on_Hf": 0.5}, "Te": {"effective_coordination_number": 3.21, "oxygen_bond_angstrom": 1.92, "share_of_its_oxygens_on_Si": 0.14, "share_of_its_oxygens_on_Hf": 0.71}}, "Si_O_Si_bridges": 46, "oxygens_on_one_Si": 4, "O_O_bonds": 0}, "structure_from_the_learned_potentials": {"cell_angstrom": [10.5, 10.5, 32.0], "elements": "O O Si O O Si O O O O Si Si O Si O O Si Si Si O Si O O O Si Si O O O O Si Si O O O O Si O O O O O Si O Si Si O Si O O O O Si O O O O O O O O Si O Si Si Si O O Si O O O O O Hf O O O O O O Hf Hf Hf Hf O Hf Hf O O O O O O O Hf O Hf O O O O O O Hf O Hf Hf O O Hf O Hf O O O O O Hf Hf Hf O O Hf O O O Hf O O O Hf Hf O O Hf O O O O Hf Hf O O O Tc O Tc O O O Tc O O Tc O O Tc O O O O O O O Te O O O O O Tc O O O O Te", "tags": "100111001101111001110010100101000110100000010100001100010110011111110101211221212111122111112222212112211222112221221111111122221112212212112222111111111111111111111111111111111", "positions_angstrom": [[6.348, 6.499, 16.613], [4.109, 6.675, 7.507], [1.584, 4.051, 8.03], [9.201, 9.604, 12.004], [6.974, 5.226, 11.238], [1.346, 1.913, 12.483], [2.352, 7.379, 5.754], [8.678, 5.124, 7.647], [2.792, 1.963, 9.8], [8.892, 3.474, 9.737], [1.629, 8.667, 6.474], [8.213, 5.55, 12.249], [0.518, 8.396, 13.179], [1.832, 8.552, 9.672], [6.734, 10.413, 12.335], [1.655, 8.47, 8.1], [7.398, 9.168, 8.563], [3.893, 7.641, 11.37], [8.028, 0.001, 11.392], [2.543, 2.962, 12.082], [3.836, 0.393, 6.332], [2.869, 3.189, 7.562], [2.927, 8.225, 12.532], [0.127, 3.354, 7.866], [1.904, 9.262, 13.286], [7.943, 5.652, 6.283], [7.91, 9.407, 5.463], [0.463, 8.327, 10.512], [6.96, 10.434, 7.643], [2.942, 7.455, 10.074], [5.672, 6.67, 7.926], [6.789, 10.482, 6.022], [5.194, 10.15, 5.782], [2.531, 9.983, 9.943], [5.093, 8.708, 11.32], [5.534, 3.272, 6.688], [10.056, 8.234, 11.874], [0.074, 8.82, 5.986], [6.182, 8.06, 8.622], [6.534, 6.389, 6.595], [7.602, 4.289, 5.411], [2.514, 9.981, 6.08], [3.943, 3.288, 6.332], [4.857, 0.603, 10.534], [9.007, 8.393, 6.189], [5.196, 10.228, 11.879], [3.984, 0.674, 7.937], [2.973, 6.073, 6.501], [8.116, 2.613, 7.314], [3.692, 1.853, 5.578], [0.204, 2.202, 11.374], [1.944, 4.305, 9.654], [9.042, 3.619, 8.161], [3.614, 4.779, 5.678], [7.008, 1.477, 5.378], [4.638, 6.218, 11.419], [8.846, 6.849, 5.636], [9.829, 7.132, 20.869], [8.457, 10.258, 14.796], [8.65, 8.45, 7.787], [5.913, 5.393, 8.895], [3.592, 0.628, 9.511], [8.272, 1.592, 11.334], [9.243, 2.872, 11.186], [2.976, 3.371, 10.536], [5.518, 5.182, 10.512], [9.145, 6.866, 11.85], [4.533, 3.874, 10.531], [7.038, 2.917, 6.148], [7.747, 9.797, 9.97], [1.665, 5.462, 7.252], [4.377, 0.058, 13.209], [0.434, 5.984, 26.616], [4.02, 10.162, 17.208], [5.331, 1.991, 21.364], [8.075, 7.725, 24.607], [5.354, 0.73, 24.802], [0.79, 2.535, 13.917], [8.119, 2.473, 26.562], [3.708, 9.658, 22.928], [0.429, 2.484, 26.621], [2.267, 0.772, 22.523], [8.325, 4.285, 22.487], [5.485, 5.26, 21.035], [4.111, 7.985, 21.94], [0.427, 9.486, 26.622], [6.827, 4.224, 26.189], [3.759, 0.275, 19.083], [1.99, 7.984, 21.323], [4.208, 2.447, 23.031], [5.897, 3.15, 13.31], [4.308, 9.248, 20.222], [8.075, 4.222, 24.604], [8.119, 9.47, 26.568], [5.354, 4.229, 24.799], [1.577, 7.735, 26.193], [0.104, 0.732, 24.805], [9.035, 0.501, 22.024], [2.825, 7.741, 24.606], [10.26, 3.189, 18.275], [8.604, 7.76, 15.822], [8.075, 0.721, 24.609], [5.354, 7.733, 24.801], [3.242, 1.69, 15.337], [2.881, 4.024, 22.5], [0.102, 7.734, 24.806], [4.239, 2.48, 25.088], [6.825, 7.725, 26.192], [4.113, 3.795, 20.89], [1.5, 3.623, 16.362], [1.575, 0.734, 26.196], [8.124, 5.969, 26.562], [9.49, 2.479, 25.091], [3.4, 1.182, 20.923], [5.678, 2.478, 26.616], [2.87, 9.486, 26.567], [1.577, 2.64, 22.625], [6.855, 0.702, 21.749], [8.173, 7.708, 22.384], [4.187, 10.27, 15.227], [7.94, 5.802, 15.712], [7.618, 9.984, 17.328], [4.344, 6.723, 20.278], [6.441, 9.614, 20.351], [2.826, 4.232, 24.603], [2.875, 5.984, 26.557], [2.872, 2.488, 26.565], [9.492, 5.978, 25.09], [6.635, 3.515, 21.586], [1.392, 5.291, 21.606], [4.16, 5.948, 22.763], [9.488, 9.481, 25.094], [6.824, 0.724, 26.193], [1.298, 6.416, 19.077], [5.682, 5.978, 26.613], [4.242, 5.981, 25.085], [9.332, 5.984, 23.021], [0.104, 4.229, 24.805], [4.204, 4.236, 16.024], [9.225, 9.336, 23.093], [1.58, 4.232, 26.191], [4.238, 9.482, 25.092], [5.677, 9.478, 26.62], [2.825, 0.738, 24.61], [6.162, 5.338, 19.105], [8.856, 3.996, 18.792], [2.464, 9.414, 14.792], [10.468, 0.177, 18.812], [9.083, 4.421, 20.48], [1.653, 0.589, 18.987], [10.072, 0.551, 17.213], [3.142, 3.013, 16.462], [10.352, 9.013, 18.957], [1.632, 0.312, 12.678], [0.98, 6.723, 20.695], [5.601, 0.926, 19.535], [8.7, 5.358, 17.714], [7.626, 9.24, 15.822], [0.549, 0.204, 21.811], [3.509, 2.427, 18.03], [6.464, 8.151, 18.883], [9.674, 4.592, 15.265], [5.916, 1.288, 15.396], [9.079, 4.144, 12.195], [6.132, 8.366, 21.973], [10.191, 2.84, 15.407], [7.679, 5.816, 13.756], [6.95, 3.886, 15.823], [9.14, 2.442, 22.832], [9.337, 0.985, 19.899], [8.41, 2.252, 14.232], [6.734, 2.618, 14.648], [7.086, 5.962, 22.03], [8.304, 9.191, 20.873], [5.954, 9.078, 15.263], [7.593, 2.924, 18.568], [5.301, 6.817, 18.252]]}, "structure_after_r2SCAN": {"cell_angstrom": [10.5, 10.5, 32.0], "elements": "O O Si O O Si O O O O Si Si O Si O O Si Si Si O Si O O O Si Si O O O O Si Si O O O O Si O O O O O Si O Si Si O Si O O O O Si O O O O O O O O Si O Si Si Si O O Si O O O O O Hf O O O O O O Hf Hf Hf Hf O Hf Hf O O O O O O O Hf O Hf O O O O O O Hf O Hf Hf O O Hf O Hf O O O O O Hf Hf Hf O O Hf O O O Hf O O O Hf Hf O O Hf O O O O Hf Hf O O O Tc O Tc O O O Tc O O Tc O O Tc O O O O O O O Te O O O O O Tc O O O O Te", "tags": "100111001101111001110010100101000110100000010100001100010110011111110101211221212111122111112222212112211222112221221111111122221112212212112222111111111111111111111111111111111", "positions_angstrom": [[6.254, 5.995, 16.558], [4.109, 6.675, 7.507], [1.584, 4.051, 8.03], [9.182, 9.523, 12.012], [6.985, 5.169, 11.239], [1.385, 1.852, 12.441], [2.352, 7.379, 5.754], [8.678, 5.124, 7.647], [2.785, 1.94, 9.788], [8.897, 3.449, 9.733], [1.629, 8.667, 6.474], [8.234, 5.476, 12.246], [0.531, 8.33, 13.148], [1.841, 8.532, 9.67], [6.731, 10.402, 12.332], [1.655, 8.47, 8.1], [7.398, 9.168, 8.563], [3.908, 7.608, 11.361], [8.037, -0.048, 11.397], [2.573, 2.917, 12.062], [3.836, 0.393, 6.332], [2.869, 3.189, 7.562], [2.948, 8.158, 12.543], [0.127, 3.354, 7.866], [1.905, 9.213, 13.248], [7.943, 5.652, 6.283], [7.91, 9.407, 5.463], [0.465, 8.298, 10.498], [6.96, 10.434, 7.643], [2.945, 7.429, 10.073], [5.672, 6.67, 7.926], [6.789, 10.482, 6.022], [5.194, 10.15, 5.782], [2.551, 9.955, 9.948], [5.095, 8.687, 11.295], [5.534, 3.272, 6.688], [10.058, 8.169, 11.858], [0.074, 8.82, 5.986], [6.182, 8.06, 8.622], [6.534, 6.389, 6.595], [7.602, 4.289, 5.411], [2.514, 9.981, 6.08], [3.943, 3.288, 6.332], [4.864, 0.589, 10.523], [9.007, 8.393, 6.189], [5.191, 10.205, 11.862], [3.984, 0.674, 7.937], [2.973, 6.073, 6.501], [8.116, 2.613, 7.314], [3.692, 1.853, 5.578], [0.236, 2.166, 11.344], [1.95, 4.29, 9.654], [9.042, 3.619, 8.161], [3.614, 4.779, 5.678], [7.008, 1.477, 5.378], [4.664, 6.193, 11.411], [8.846, 6.849, 5.636], [9.753, 6.54, 20.774], [8.397, 9.846, 14.782], [8.65, 8.45, 7.787], [5.913, 5.393, 8.895], [3.595, 0.609, 9.506], [8.313, 1.532, 11.306], [9.27, 2.821, 11.164], [2.985, 3.347, 10.521], [5.535, 5.152, 10.504], [9.16, 6.793, 11.836], [4.541, 3.852, 10.51], [7.038, 2.917, 6.148], [7.751, 9.76, 9.977], [1.665, 5.462, 7.252], [4.352, -0.016, 13.186], [0.32, 5.365, 26.55], [3.983, 9.878, 17.129], [5.228, 1.4, 21.309], [7.961, 7.106, 24.541], [5.24, 0.111, 24.736], [0.864, 2.441, 13.895], [8.005, 1.854, 26.495], [3.609, 9.056, 22.841], [0.315, 1.865, 26.555], [2.145, 0.166, 22.478], [8.212, 3.662, 22.446], [5.397, 4.651, 20.984], [4.015, 7.372, 21.903], [0.313, 8.868, 26.556], [6.713, 3.606, 26.122], [3.63, -0.339, 19.094], [1.886, 7.376, 21.258], [4.096, 1.834, 22.96], [5.992, 2.686, 13.081], [4.203, 8.625, 20.157], [7.961, 3.603, 24.537], [8.005, 8.851, 26.501], [5.24, 3.611, 24.732], [1.463, 7.116, 26.127], [-0.01, 0.113, 24.739], [8.944, -0.122, 21.974], [2.71, 7.122, 24.54], [10.124, 2.713, 18.136], [8.499, 7.434, 15.973], [7.96, 0.102, 24.543], [5.24, 7.114, 24.734], [3.503, 1.601, 15.446], [2.769, 3.408, 22.44], [-0.012, 7.115, 24.74], [4.125, 1.861, 25.022], [6.711, 7.106, 26.126], [4.02, 3.195, 20.828], [1.493, 3.34, 16.359], [1.461, 0.116, 26.13], [8.01, 5.35, 26.496], [9.376, 1.86, 25.024], [3.256, 0.596, 20.854], [5.564, 1.859, 26.55], [2.756, 8.867, 26.5], [1.466, 2.033, 22.566], [6.755, 0.109, 21.688], [8.076, 7.085, 22.331], [4.211, 10.044, 15.207], [7.895, 5.462, 15.719], [7.456, 9.701, 17.311], [4.282, 6.145, 20.205], [6.344, 9.033, 20.332], [2.711, 3.614, 24.536], [2.761, 5.366, 26.491], [2.758, 1.869, 26.498], [9.378, 5.36, 25.024], [6.552, 2.907, 21.473], [1.308, 4.662, 21.455], [4.052, 5.331, 22.674], [9.374, 8.862, 25.027], [6.71, 0.106, 26.127], [1.22, 5.892, 18.963], [5.567, 5.359, 26.546], [4.128, 5.362, 25.018], [9.242, 5.36, 22.932], [-0.01, 3.61, 24.738], [4.207, 4.006, 16.69], [9.108, 8.709, 23.024], [1.466, 3.613, 26.125], [4.124, 8.863, 25.025], [5.563, 8.859, 26.553], [2.711, 0.12, 24.543], [6.116, 4.829, 19.066], [8.717, 3.498, 18.691], [2.409, 9.382, 14.768], [10.281, -0.446, 18.641], [8.956, 3.83, 20.385], [1.495, -0.245, 18.912], [9.98, 0.12, 17.068], [3.117, 2.732, 16.697], [9.959, 8.409, 18.663], [1.644, 0.244, 12.603], [0.899, 6.122, 20.594], [5.466, 0.341, 19.494], [8.604, 4.933, 17.706], [7.524, 8.9, 15.842], [0.438, -0.408, 21.755], [3.206, 1.91, 18.178], [6.382, 7.647, 18.765], [9.61, 4.205, 15.3], [6.042, 0.91, 15.27], [9.089, 4.068, 12.195], [6.033, 7.751, 21.916], [10.292, 2.522, 15.423], [7.717, 5.697, 13.76], [6.88, 3.532, 15.573], [9.031, 1.828, 22.758], [9.254, 0.39, 19.793], [8.495, 1.889, 14.13], [6.816, 2.22, 14.452], [6.959, 5.337, 22.041], [8.2, 8.582, 20.803], [5.881, 8.69, 15.208], [7.45, 2.453, 18.383], [5.216, 6.289, 18.237]]}, "run_times": ["melt and quench of 2 cells with the learned potential PET-MAD, 64 runs (177 atoms): 2,347 to 5,969 s each on 4 vCPUs (AMD EPYC, Intel Xeon).", "r²SCAN relaxation, 125 runs (177 atoms): 145 to 1,381 s each on 16 vCPUs (AMD EPYC, Intel Xeon).", "HSE06 single point, 3 runs (177 atoms): 746 to 1,164 s each on 16 vCPUs (AMD EPYC)."]}